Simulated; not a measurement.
{"material": "amorphous La₀.₆Lu₀.₄O₁.₅ on monolayer MoS₂", "family": "amorphous insulators on monolayer channels", "design": {"channel": "MoS2", "host": "La", "guest": "Lu", "share": 0.4, "nitrogen": 0}, "what": "one periodic stack of amorphous La₀.₆Lu₀.₄O₁.₅ and monolayer MoS₂, with two interfaces", "formula": "La24Lu16Mo12H8O64S24", "method": "A stack is periodic, with one perfect trigonal prismatic sheet of 12 formula units between the two faces of a film of the insulator. The film was melted and quenched alone by the learned potential PET-MAD, with every mass set to 25 u, and four hydrogens on each face, which extra anions balance (two H₂O in an oxide). Restraints kept it within 21 Å, the anions apart, and each hydrogen on an anion near its face. That potential, with D3's dispersion, laid the sheet on the film and set the stack's height. Then r²SCAN+rVV10 relaxed its atoms for up to about eight steps at Γ, and r²SCAN at one other k-point lined up the sheet and the film's middle by the potentials at their atoms. The insulator's edges are medians over 6 cells of the glass alone, which PET-MAD quenched and r²SCAN relaxed. They are from PBE0 with 1/ε∞ of exact exchange, in one snapshot of PET-MAD's zero-point and 300 K vibrations. The sheet is cut from the 2H crystal, as r²SCAN+rVV10 relaxes that. Its edges are the free sheet's in HSE06, each moved as spin–orbit coupling moves r²SCAN's. The code is our DFT code, but for the crystal, the spin–orbit shifts and the glass's ε∞, which are VASP's.", "check_against_measurements": {"summary": "This method failed its check, against 20 barriers for holes by photoemission on MoS₂ and WS₂ of one or more layers. A change of insulator was 1.31 eV off (root mean square), where 0.5 was allowed and predicting no change gives 1.28. The values were 1.0 eV off, and the worst, one each of TiO₂ and ZnO, 2.5 eV. Three changes of channel on silica were 0.95 eV off, against 0.57. Six conduction edges by internal photoemission were from 0.4 eV too low to 1.4 eV too high. These figures are from before hydrogen was tethered to the anions in the melt. The channel's gap, which the barrier for electrons subtracts, is unchecked, as are the density, the permittivity and the bonds.", "properties": {}}, "caveats": ["The barriers rest on the dipoles of the film's faces, which the potential and the assumed amount of hydrogen set, and the standard errors leave that out. The potential feels no long-range field, and nothing keeps a film unpolarised. So a stack's barriers are for the film's middle, between faces whose own can differ by 2 eV. An insulator that is grown on a sheet may meet it quite differently, and its screening of the sheet's gap isn't included.", "A stack has a gap if r²SCAN gives it over 0.3 eV at its one k-point. The others are averaged in, and the mean is unsound if they are the majority.", "By our own rule, a cell is partly crystallised if its cations' strongest Bragg peak is over half a perfect crystal's. Glassy ones have 0.15 to 0.4 of it, and some lie between.", "The hybrid's gaps of these glasses can miss those of real films by about 2 eV either way. Silica's is 9.9 eV against a measured 8.9 (Afanas'ev and Stesmans, 2000).", "The quick quench leaves defects in some films, such as molecules of water, or silicon with under four anions."], "this_stack": {"electron_barrier_ev": 3.798, "hole_barrier_ev": -0.642, "r2scan_gap_at_one_k_point_ev": 0.505}, "mean_of_all_stacks": {"electron_barrier_ev": 3.672, "hole_barrier_ev": -0.515, "percent_with_a_gap": 87.5}, "partly_crystallised": false, "strongest_bragg_peak_of_the_cations": 0.405, "closest_pair_across_without_hydrogen": {"atoms": "S–O", "angstrom": 2.96}, "hydrogens_on_no_anion": 0, "oxygens_with_two_or_more_hydrogens": 0, "quench_ps": 15.6, "structure_from_learned_potential": {"lattice_angstrom": [[11.0, 0.0, 0.0], [-5.5, 9.526, 0.0], [0.0, 0.0, 23.792]], "sites_fractional": [["Mo", 0.1592, 0.653, 0.0575], ["S", 0.8253, 0.3188, 0.9905], ["S", 0.8251, 0.319, 0.1218], ["Mo", 0.3268, 0.9879, 0.0583], ["S", 0.9937, 0.6532, 0.9913], ["S", 0.9923, 0.6518, 0.1224], ["Mo", 0.1615, 0.1524, 0.0569], ["S", 0.8279, 0.8189, 0.9924], ["S", 0.8251, 0.8164, 0.1211], ["Mo", 0.3251, 0.4831, 0.0562], ["S", 0.9946, 0.1523, 0.9916], ["S", 0.9945, 0.1545, 0.1211], ["Mo", 0.4931, 0.8192, 0.0572], ["S", 0.1584, 0.4855, 0.9919], ["S", 0.1591, 0.4854, 0.1221], ["Mo", 0.4919, 0.3172, 0.0563], ["S", 0.1607, 0.9862, 0.9918], ["S", 0.1594, 0.9864, 0.1232], ["Mo", 0.6578, 0.6503, 0.0559], ["S", 0.3255, 0.3172, 0.9907], ["S", 0.3267, 0.3189, 0.122], ["Mo", 0.826, 0.9862, 0.0569], ["S", 0.4915, 0.6516, 0.991], ["S", 0.491, 0.6489, 0.1209], ["Mo", 0.6593, 0.153, 0.0566], ["S", 0.3266, 0.8231, 0.9936], ["S", 0.327, 0.8199, 0.1235], ["Mo", 0.8267, 0.4848, 0.0563], ["S", 0.492, 0.1507, 0.9915], ["S", 0.4942, 0.1541, 0.1229], ["Mo", 0.9953, 0.8193, 0.0571], ["S", 0.6591, 0.4844, 0.991], ["S", 0.6597, 0.485, 0.1204], ["Mo", 0.991, 0.3191, 0.0565], ["S", 0.6597, 0.9854, 0.9914], ["S", 0.6602, 0.9875, 0.1224], ["O", 0.9725, 0.503, 0.3752], ["La", 0.9837, 0.4432, 0.5798], ["La", 0.8749, 0.9838, 0.2369], ["O", 0.6566, 0.318, 0.385], ["La", 0.4702, 0.7448, 0.5694], ["Lu", 0.2983, 0.9819, 0.5563], ["La", 0.6342, 0.4616, 0.5666], ["O", 0.2964, 0.7907, 0.55], ["La", 0.0739, 0.3731, 0.8585], ["Lu", 0.273, 0.3551, 0.5361], ["O", 0.1064, 0.1886, 0.2568], ["O", 0.2052, 0.9308, 0.4625], ["O", 0.0963, 0.095, 0.8359], ["O", 0.6012, 0.459, 0.2538], ["Lu", 0.1206, 0.4988, 0.4443], ["Lu", 0.5248, 0.5925, 0.2881], ["O", 0.7342, 0.3002, 0.5564], ["O", 0.9199, 0.99, 0.4914], ["O", 0.598, 0.3013, 0.8512], ["La", 0.3549, 0.266, 0.8068], ["O", 0.6243, 0.0302, 0.7198], ["Lu", 0.3238, 0.1949, 0.6434], ["La", 0.6627, 0.198, 0.6501], ["O", 0.5175, 0.4993, 0.7614], ["O", 0.5317, 0.3517, 0.6564], ["O", 0.0527, 0.0683, 0.3719], ["O", 0.3238, 0.1477, 0.3379], ["O", 0.8609, 0.5246, 0.6433], ["O", 0.9448, 0.0138, 0.6809], ["La", 0.3401, 0.8658, 0.7137], ["O", 0.3896, 0.0417, 0.6412], ["O", 0.6088, 0.1544, 0.2841], ["Lu", 0.6893, 0.5126, 0.712], ["O", 0.7809, 0.8862, 0.7772], ["Lu", 0.7079, 0.8887, 0.6922], ["O", 0.8949, 0.237, 0.6373], ["La", 0.428, 0.2023, 0.4426], ["Lu", 0.2289, 0.286, 0.334], ["O", 0.861, 0.6363, 0.7663], ["Lu", 0.1722, 0.7538, 0.8436], ["La", 0.9469, 0.0703, 0.5842], ["O", 0.4773, 0.7437, 0.6798], ["O", 0.9577, 0.3858, 0.2587], ["O", 0.4818, 0.0578, 0.5028], ["La", 0.6959, 0.0796, 0.4998], ["Lu", 0.9911, 0.847, 0.492], ["O", 0.4515, 0.9943, 0.3893], ["O", 0.7759, 0.0242, 0.3083], ["O", 0.3069, 0.494, 0.2844], ["La", 0.4825, 0.6564, 0.8258], ["O", 0.3038, 0.5469, 0.4989], ["O", 0.8181, 0.1153, 0.418], ["O", 0.2982, 0.674, 0.8832], ["La", 0.8159, 0.5298, 0.4321], ["O", 0.5833, 0.9185, 0.8461], ["Lu", 0.3603, 0.8488, 0.4537], ["O", 0.9895, 0.5429, 0.493], ["O", 0.5951, 0.792, 0.2391], ["La", 0.715, 0.1715, 0.8009], ["O", 0.3705, 0.2208, 0.5527], ["O", 0.6039, 0.74, 0.3565], ["O", 0.9976, 0.8055, 0.8562], ["O", 0.46, 0.4313, 0.3536], ["O", 0.0987, 0.3492, 0.3795], ["O", 0.6697, 0.692, 0.8741], ["O", 0.9013, 0.7685, 0.4105], ["Lu", 0.0343, 0.1764, 0.4404], ["O", 0.2848, 0.6668, 0.3989], ["La", 0.013, 0.89, 0.7589], ["O", 0.6926, 0.9612, 0.5946], ["La", 0.8237, 0.2519, 0.3396], ["Lu", 0.9332, 0.7436, 0.626], ["O", 0.9945, 0.536, 0.8436], ["La", 0.1337, 0.9139, 0.3462], ["La", 0.9985, 0.5264, 0.7321], ["O", 0.2301, 0.6738, 0.7731], ["O", 0.842, 0.6742, 0.542], ["Lu", 0.8222, 0.9055, 0.3711], ["La", 0.8277, 0.9431, 0.868], ["O", 0.1734, 0.2565, 0.6155], ["Lu", 0.5333, 0.2843, 0.3124], ["O", 0.9766, 0.3071, 0.7682], ["O", 0.1486, 0.4756, 0.6705], ["O", 0.0417, 0.2972, 0.5162], ["La", 0.4724, 0.5864, 0.4287], ["Lu", 0.0489, 0.2466, 0.696], ["La", 0.8046, 0.5837, 0.8592], ["O", 0.5457, 0.8326, 0.4791], ["O", 0.446, 0.5174, 0.5885], ["O", 0.7317, 0.3394, 0.7349], ["La", 0.3737, 0.5057, 0.6812], ["O", 0.2636, 0.2788, 0.4507], ["O", 0.0943, 0.7871, 0.6892], ["O", 0.9138, 0.8612, 0.2969], ["O", 0.7413, 0.7063, 0.664], ["O", 0.8622, 0.1689, 0.8697], ["O", 0.0822, 0.9347, 0.5775], ["O", 0.5766, 0.4601, 0.4733], ["La", 0.1566, 0.5757, 0.3065], ["O", 0.2503, 0.248, 0.7223], ["La", 0.4992, 0.9252, 0.3081], ["O", 0.2483, 0.8132, 0.2941], ["O", 0.3024, 0.4185, 0.842], ["O", 0.2577, 0.9437, 0.7893], ["H", 0.9255, 0.3698, 0.2205], ["H", 0.6469, 0.4676, 0.2184], ["H", 0.1357, 0.2646, 0.2304], ["H", 0.557, 0.7756, 0.2017], ["H", 0.5793, 0.2694, 0.8897], ["H", 0.1108, 0.0294, 0.8584], ["H", 0.5335, 0.9186, 0.8794], ["H", 0.3147, 0.6815, 0.923]]}, "structure_after_r2scan": {"lattice_angstrom": [[11.0, 0.0, 0.0], [-5.5, 9.526, 0.0], [0.0, 0.0, 23.792]], "sites_fractional": [["Mo", 0.1758, 0.6532, 0.0581], ["S", 0.8417, 0.3197, 0.9899], ["S", 0.8416, 0.3202, 0.1218], ["Mo", 0.3428, 0.9881, 0.0593], ["S", 0.0122, 0.6554, 0.9911], ["S", 0.0084, 0.6522, 0.1231], ["Mo", 0.1762, 0.1526, 0.0572], ["S", 0.8441, 0.8188, 0.9912], ["S", 0.8405, 0.8177, 0.1216], ["Mo", 0.341, 0.4842, 0.0564], ["S", 0.0105, 0.1531, 0.9906], ["S", 0.0087, 0.1538, 0.1215], ["Mo", 0.5093, 0.8189, 0.0578], ["S", 0.1743, 0.4862, 0.9918], ["S", 0.1746, 0.4843, 0.1229], ["Mo", 0.5089, 0.3195, 0.0566], ["S", 0.1773, 0.9863, 0.9919], ["S", 0.1746, 0.9869, 0.1243], ["Mo", 0.6743, 0.6521, 0.0556], ["S", 0.3417, 0.3179, 0.9906], ["S", 0.3428, 0.3194, 0.1228], ["Mo", 0.8425, 0.9864, 0.0561], ["S", 0.507, 0.6524, 0.9905], ["S", 0.5071, 0.648, 0.1214], ["Mo", 0.6761, 0.1537, 0.0563], ["S", 0.3434, 0.8243, 0.9944], ["S", 0.3431, 0.8193, 0.1245], ["Mo", 0.8435, 0.487, 0.056], ["S", 0.5072, 0.1514, 0.9916], ["S", 0.5118, 0.1561, 0.1235], ["Mo", 0.0106, 0.8202, 0.0574], ["S", 0.6752, 0.4859, 0.9902], ["S", 0.6768, 0.487, 0.1211], ["Mo", 0.0073, 0.3192, 0.0563], ["S", 0.6745, 0.9851, 0.9909], ["S", 0.6773, 0.9881, 0.1224], ["O", 0.9675, 0.5066, 0.3713], ["La", 0.9762, 0.4416, 0.5766], ["La", 0.8773, 0.9861, 0.2392], ["O", 0.6508, 0.312, 0.3844], ["La", 0.4628, 0.7454, 0.5696], ["Lu", 0.2925, 0.981, 0.556], ["La", 0.6285, 0.4607, 0.5662], ["O", 0.2882, 0.7892, 0.5501], ["La", 0.0704, 0.3774, 0.8574], ["Lu", 0.2668, 0.3564, 0.5353], ["O", 0.1118, 0.1936, 0.2531], ["O", 0.1975, 0.9282, 0.4616], ["O", 0.0928, 0.0941, 0.8379], ["O", 0.6057, 0.4649, 0.2525], ["Lu", 0.1151, 0.4967, 0.4408], ["Lu", 0.5217, 0.5933, 0.2882], ["O", 0.7305, 0.2993, 0.5555], ["O", 0.9119, 0.9873, 0.4906], ["O", 0.5877, 0.2955, 0.8516], ["La", 0.3502, 0.2657, 0.8073], ["O", 0.6184, 0.0308, 0.7212], ["Lu", 0.3168, 0.1926, 0.6431], ["La", 0.6589, 0.197, 0.6498], ["O", 0.5167, 0.5004, 0.7647], ["O", 0.5229, 0.3535, 0.6573], ["O", 0.0489, 0.0663, 0.3698], ["O", 0.321, 0.1494, 0.3368], ["O", 0.8544, 0.5232, 0.644], ["O", 0.9403, 0.0123, 0.6816], ["La", 0.3373, 0.8665, 0.7139], ["O", 0.3846, 0.0407, 0.6411], ["O", 0.6073, 0.1557, 0.2814], ["Lu", 0.6847, 0.5121, 0.7118], ["O", 0.7744, 0.8872, 0.7788], ["Lu", 0.7011, 0.8883, 0.6922], ["O", 0.8912, 0.2396, 0.6382], ["La", 0.4235, 0.2049, 0.443], ["Lu", 0.2265, 0.2863, 0.3339], ["O", 0.8605, 0.6423, 0.7654], ["Lu", 0.1634, 0.7542, 0.8435], ["La", 0.9424, 0.071, 0.5839], ["O", 0.4719, 0.7425, 0.6838], ["O", 0.9569, 0.3755, 0.2534], ["O", 0.4747, 0.0548, 0.501], ["La", 0.6897, 0.0772, 0.4992], ["Lu", 0.9844, 0.8449, 0.4923], ["O", 0.4323, 0.9884, 0.3872], ["O", 0.7729, 0.023, 0.3073], ["O", 0.3039, 0.4949, 0.2821], ["La", 0.4773, 0.6585, 0.8245], ["O", 0.2944, 0.5487, 0.4979], ["O", 0.8099, 0.1071, 0.4163], ["O", 0.2933, 0.6804, 0.8846], ["La", 0.8089, 0.5283, 0.4303], ["O", 0.5801, 0.9198, 0.848], ["Lu", 0.3508, 0.8437, 0.4532], ["O", 0.9835, 0.5391, 0.4895], ["O", 0.5914, 0.792, 0.2362], ["La", 0.7131, 0.1732, 0.801], ["O", 0.3639, 0.2205, 0.5516], ["O", 0.5951, 0.7423, 0.3555], ["O", 0.9883, 0.8072, 0.8599], ["O", 0.4593, 0.4326, 0.352], ["O", 0.0846, 0.3434, 0.3761], ["O", 0.6607, 0.6929, 0.879], ["O", 0.8923, 0.7664, 0.4107], ["Lu", 0.0283, 0.1731, 0.4395], ["O", 0.2797, 0.6658, 0.3954], ["La", 0.0112, 0.8958, 0.7565], ["O", 0.6859, 0.9618, 0.5973], ["La", 0.8222, 0.252, 0.3401], ["Lu", 0.9278, 0.7433, 0.6261], ["O", 0.9854, 0.5366, 0.8471], ["La", 0.1404, 0.9159, 0.3496], ["La", 0.9954, 0.527, 0.7298], ["O", 0.2236, 0.6731, 0.7753], ["O", 0.8402, 0.6704, 0.5423], ["Lu", 0.8157, 0.9017, 0.3721], ["La", 0.8259, 0.9435, 0.8683], ["O", 0.1696, 0.2602, 0.6159], ["Lu", 0.5304, 0.2839, 0.3113], ["O", 0.9684, 0.303, 0.77], ["O", 0.1476, 0.475, 0.674], ["O", 0.0337, 0.2915, 0.5157], ["La", 0.468, 0.5873, 0.4294], ["Lu", 0.0438, 0.2459, 0.6967], ["La", 0.7946, 0.5822, 0.855], ["O", 0.5386, 0.8304, 0.4788], ["O", 0.4417, 0.5201, 0.5867], ["O", 0.7269, 0.3415, 0.7373], ["La", 0.372, 0.504, 0.6804], ["O", 0.2595, 0.2869, 0.4473], ["O", 0.0908, 0.7867, 0.6896], ["O", 0.9042, 0.8535, 0.2958], ["O", 0.7364, 0.7067, 0.6647], ["O", 0.8606, 0.173, 0.8766], ["O", 0.0765, 0.9353, 0.5775], ["O", 0.5717, 0.4599, 0.4726], ["La", 0.1493, 0.5745, 0.3038], ["O", 0.2425, 0.2424, 0.7232], ["La", 0.4958, 0.9234, 0.3098], ["O", 0.2449, 0.8128, 0.2905], ["O", 0.301, 0.422, 0.8462], ["O", 0.2522, 0.9459, 0.7907], ["H", 0.8874, 0.3567, 0.2249], ["H", 0.6819, 0.4927, 0.2266], ["H", 0.1274, 0.2781, 0.2342], ["H", 0.5393, 0.7739, 0.2017], ["H", 0.5666, 0.2596, 0.8896], ["H", 0.1044, 0.0225, 0.8577], ["H", 0.5235, 0.9192, 0.8792], ["H", 0.3168, 0.6829, 0.9235]]}, "definitions": "The barrier for holes is the channel's valence edge less the insulator's, and that for electrons is the insulator's conduction edge less the channel's. By our own rule, the glass's valence edge passes over one filled level for every 20 anions, which in oxides usually puts it 0.2 to 0.7 eV under the highest, and with nitrogen can put it further. Its conduction edge passes over up to as many empty levels that are spread over fewer than ten atoms.", "run_times": ["r²SCAN and HSE06 on the channel in our DFT code, 2 runs (3 to 12 atoms): 8 to 30 s each on 16 vCPUs (AMD EPYC, Intel Xeon).", "melt, quench and vibrations of the glass with PET-MAD, 6 runs (95 atoms): 1,756 to 2,484 s each on 4 vCPUs (AMD EPYC).", "r²SCAN relaxation of the glass in our DFT code, 6 runs (95 atoms): 167 to 783 s each on 16 vCPUs (AMD EPYC).", "levels of the glass in our DFT code, once with HSE06 and twice with dielectric-dependent PBE0, 6 runs (95 atoms): 409 to 747 s each on 16 vCPUs (AMD EPYC, Intel Xeon).", "melt and quench of the film with PET-MAD, 16 runs (112 atoms): 1,248 to 2,432 s each on 4 vCPUs (AMD EPYC).", "relaxation of the sheet on the film with PET-MAD and D3, 16 runs (148 atoms): 366 to 640 s each on 4 vCPUs (AMD EPYC).", "r²SCAN+rVV10 relaxation of the stack in our DFT code, 16 runs (148 atoms): 103 to 236 s each on 16 vCPUs (AMD EPYC, Intel Xeon)."]}